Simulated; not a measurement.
{"title": "A matched pair for the selective deposition of HfO₂: HfCp₂Me₂, with BuPO₃H₂ as the inhibitor, on Cu(111) and on HfO₂", "precursor": "HfCp₂Me₂ [bis(cyclopentadienyl)dimethylhafnium]", "inhibitor": "BuPO₃H₂ [butylphosphonic acid]", "co-reactant": "H₂O [water]", "series": ["Selective deposition: each precursor, after BuPO₃H₂ [butylphosphonic acid], on two surfaces. The first is bare Cu(111), and the second is amorphous HfO₂ with 6.7 OH per nm²", "Selective deposition: HfCp₂Me₂ [bis(cyclopentadienyl)dimethylhafnium], after each inhibitor, on two surfaces. The first is bare Cu(111), and the second is amorphous HfO₂ with 6.7 OH per nm²"], "method": "Plane-wave PAW DFT, on periodic slabs. Learned potentials quenched any glass and proposed the poses and paths, and r²SCAN+rVV10 refined the lowest, so it gives the structures, bond lengths and charges. The other functionals' energies are single points on those structures, with hybrids only where the slab has a gap. A lower pose or path may exist, and only a few sorts of first reaction were searched. On a layer those were up to three sorts at what is left of the surface, and one attack on the inhibitor.", "known_errors": "Such calculations failed our test of whether they predict a measured selectivity. A kinetic rule, which we fixed beforehand, turned their energies into a call of growth on one surface, on the other, or with no selectivity. It was right for 22 of 50 published cases (44%), where always saying “no selectivity” is right for 25. Of the 25 selective cases it got 6 and had 3 backwards, and it called 9 of the other 25 selective. Where all the functionals agreed it was right for 19 of 38. On 24 further cases it got 11, as does that same guess. This tests the slabs, the energies and that rule together, and says nothing of any one energy's accuracy. The simpler comparisons of rates that are given here weren't tested themselves, and neither they nor the methods' agreement should be read as a forecast of whether or where a film grows. Each surface is one small, ideal patch, which is taken to stay as it is. A rate is that of the most reactive site that was found, however scarce, so a face with few such sites can seem as reactive as one with many. Steps, grain boundaries, dirt, later reactions, the precursor's decomposition in the gas and the growth of nuclei are left out, so a ratio of first steps' rates isn't a film's selectivity. This method's transition states missed our check against measurements: r²SCAN+rVV10 put 18 of 19, mostly of small molecules on silicon and metals, lower against the gas than experiments do, and was off by 0.38 eV on average (76% of their mean size, or 3.7 decades in a rate at 250 °C), and rev-vdW-DF2 by 0.30 eV (59%). A second check judged r²SCAN+rVV10's mean errors by pass marks that we fixed beforehand. Its measurements are mostly of small molecules, and its desorptions mostly of weakly bound ones, near 200 K. The 55 free-energy barriers to desorption from metals were 22% off, mostly too high, which passes, but is no better than guessing one value for all (rev-vdW-DF2 was 30% off, mostly too low, and misses). Without Au and Ag r²SCAN+rVV10's error is 32%, which would miss. The 31 on bare oxides and graphite were 18% off, which passes (rev-vdW-DF2 was 29% off, and misses). The 20 prefactors of desorption were 1.5 decades off, mostly too high, which only just passes, but is no better than guessing one value for all. The 16 free-energy barriers to a first reaction on metals were 26% off, mostly too low, which misses (rev-vdW-DF2 was 26% off, mostly too low, and misses). The 14 free-energy barriers to a layer's decomposition on metals were 51% off, mostly too high, which misses, and is no better than guessing one value for all (rev-vdW-DF2 was 50% off, and misses). The worst was four times too high, in a perfect layer that left its fragments no free site, and 3 more layers gave no value. The 10 chances that a precursor reacts at a collision were 4.2 decades off, too high in 8, which misses, and is no better than guessing one value for all (rev-vdW-DF2 was 4.0 decades off, too high in 8, and misses). About half of those references are our estimates from the dose that saturates a face, whereas the calculation is for its best site. The 12 chances that H₂ or CH₄ reacts at a collision with a metal were 1.6 decades off, too high in 12, which passes (rev-vdW-DF2 was 1.0 decades off, too high in 10, and passes). The 43 full layers' densities were 27% off, which misses. On metals the outcome was right for 42 of 43 molecules that react on heating, and 18 of 27 that leave whole, which misses. Another 5 of its slowest cases hadn't ended. No rate was checked for a precursor of Mo, Ru or Hf, on a native oxide, or for any precursor on a layer.", "definitions": "Energies are electronic ones, in eV, with no zero-point term. A binding energy, a top and a reaction energy count from the surface and the molecule apart, and are negative where they lie lower. A reaction's top is its highest saddle, or what stands in for one, and its products may lie higher still. Its barrier is that top above the whole molecule's bound state, as it's given. No barrier was searched between that state and the gas or a path's start, so the desorption barrier is taken as the binding's size. A reaction's values are those of the site where its path was followed, and its product may lie lower at another. A table of the fastest reaction's rates takes each method's own fastest at each temperature. But on a layer each reaction's way in from the gas was followed too, and gives the top where it's the harder step. A layer's loss counts from the intact layer, with any co-reactant apart. It's that of one of the better-held molecules, so a weaker one may go sooner, and the last ones later. A method that has no value for it is given r²SCAN+rVV10's in the fates. Those and the uptakes are a freshly dosed layer's, before any co-reactant. A star marks what is bound to the surface, and ·H a molecule or ligand that has taken up a hydrogen.", "rates": {"about": "Rates are by transition-state theory, from each named method's energies on r²SCAN+rVV10's structures, with a value for each temperature. The spread is the range of the methods' logarithms. rev-vdW-DF2 and optB88-vdW are close kin, so their agreement shows little. Gases are ideal, with their translation, rigid rotation, symmetry number and spin. Calculated vibrations are r²SCAN+rVV10's harmonic ones, of the whole molecule and of the surface's light atoms that it engages. A small imaginary one counts as real, and any under 50 cm⁻¹ is raised to that. Estimated vibrations come from a rule of ours, which turns a gas's rigid motions into soft vibrations and is fitted to calculated ones, so their prefactors are only typical ones. On 919 calculated states, most of them outside that fit, it misses the free energy's thermal part by 12% on average (about 13-fold in a rate at 280 °C), and by far more with bulky ligands, so it's shifted to match a like calculated state where there is one. For a bulky precursor that is bonded or reacting on an insulator's layer, that shift instead comes from fits of ours to how tightly its structure is held, made on about 4,000 calculated states. With each face left out in turn, they miss those states' thermal part by 5% on average (about threefold in a rate at 250 °C). They're less sure in the most crowded states, and at a top that is no saddle. On a conductor's layer the same fits are used, and are less sure, since they were made on insulators. They're corrected there by half of their mean miss on the clean face, for that precursor or else for others. Every site is taken to cover 0.2 nm², to match the calculated one, to ignore its neighbours and to trap each molecule that strikes it while it's empty. Desorption follows from that by detailed balance. “At once” marks a constant over kT/h, about 10¹³ s⁻¹, where this theory fails and no spread is given. A reaction's rate is how fast an unreacted site is converted for good, if that were its only reaction. A product can fall back until its by-product leaves, or until a further step uses it up, which is assumed to take a second. Only the time that a site spends unreacted is counted, so a rate can exceed that step's. A reaction with no barrier, whose product lies below the bound molecule, is taken straight from the gas, with no wait as that molecule, so its rate is an upper limit. A layer's group that leaves as a molecule counts as lost only once it's in the gas. An H atom that splits off an arriving molecule on a metal is assumed not to return. The rate includes the wait for a molecule, so it can't exceed the collisions, and methods that all reach that limit may still differ on the barrier. Tunnelling, other conformers and a weakly bound molecule's free gliding are left out, so the spread isn't the whole error. These are single steps on an ideal face, and not rates of growth.", "celsius": [150, 250, 350], "pressures_Pa": {"precursor": 10, "inhibitor": 100, "co-reactant": 100}}, "surfaces": {"Cu(111)": {"is": "bare Cu(111)", "work_function_eV": {"r²SCAN+rVV10": 4.93}}, "HfO₂": {"is": "amorphous HfO₂ with 6.7 OH per nm²", "note": "This is one patch of 1.2 nm² of one glass, whose sites differ from each other and from other patches'.", "slab's_band_edges_from_the_vacuum_eV": {"r²SCAN+rVV10": {"highest_filled": -5.69, "lowest_empty": -1.4}, "HSE06-D3(BJ)": {"highest_filled": -6.39, "lowest_empty": -1.07}}}}, "precursor_on_the_clean_surfaces": {"Cu(111)": {"cell": "0.88 nm², 64 atoms before the gas, 4×4 k-points and 510 eV", "whole_molecule": {"shortest_distances_Å": {"its H to the face's Cu": 1.99}, "bader_charge_of_the_bound_molecule_e": 0.03, "binding_energy_eV": {"r²SCAN+rVV10": -0.93, "rev-vdW-DF2": -0.69, "optB88-vdW": -0.87, "spread": "0.24 eV (26%)"}, "vibrations": "calculated", "desorption": {"log10_prefactor_per_second_at_250_C": 17.3, "log10_rate_constant_per_second": {"r²SCAN+rVV10": [7.1, 9.0, 10.4], "rev-vdW-DF2": [9.9, 11.3, 12.3], "optB88-vdW": [7.8, 9.7, 10.9], "spread": [2.8, 2.3, 1.9]}}}, "fastest_reaction_by_r²SCAN+rVV10_at_250_C": {"equation": "HfCp₂Me₂ → C₁₂H₁₅Hf* + H*, by C–H scission", "doubts": ["Some of these results are doubtful; see the notes after them."], "sort": "scission of one of its C–H bonds", "lengths_at_its_top_Å": {"C–H, parting": 1.7}, "bader_charge_of_the_gas's_atoms_at_its_end_e": -0.74, "reaction_energy_eV": {"r²SCAN+rVV10": -0.82, "rev-vdW-DF2": -0.26, "optB88-vdW": -0.34, "spread": "0.56 eV (68%)"}, "vibrations": "calculated", "log10_prefactor_per_second_at_250_C": 12.9, "notes_on_the_results": {"doubts": ["By r²SCAN+rVV10 at 250 °C its H could return within a second, so its rate holds only if that H is carried off.", "Its reaction energy is that of a lower form of the product, to which no way was calculated."]}}, "other_reactions": [{"equation": "HfCp₂Me₂ → HfC₁₁H₁₃* + CH₃*", "doubts": ["Some of these results are doubtful; see the notes after them."], "r²SCAN+rVV10": {"reaction_energy_eV": -0.92}, "notes_on_the_results": {"doubts": ["Its top is a constrained structure, and no saddle.", "At 250 °C its product mostly falls back.", "On its path the molecule comes near its periodic image, so the values include that contact."]}}, {"equation": "HfCp₂Me₂ → Hf(C₅H₅)₂Me* + Me*", "doubts": ["Its top is the highest structure on the lowest way through all that DFT's search calculated, and may be no true saddle.", "Some of these results are doubtful; see the notes after them."], "r²SCAN+rVV10": {"reaction_energy_eV": -0.95}, "notes_on_the_results": {"doubts": ["At 250 °C its product mostly falls back.", "Its top has no imaginary vibration among the atoms that were moved, so it's very flat, or needs more of the face to move."]}}, {"equation": "HfCp₂Me₂ → Hf(C₅H₅)Me₂* + C₅H₅*", "doubts": ["Some of these results are doubtful; see the notes after them."], "r²SCAN+rVV10": {"reaction_energy_eV": -0.96}, "notes_on_the_results": {"doubts": ["At 250 °C its product mostly falls back.", "On its path the molecule comes near its periodic image, so the values include that contact."]}}]}}, "inhibitor_on_the_clean_surfaces": {"Cu(111)": {"cell": "1.48 nm², 108 atoms before the gas, 3×3 k-points and 540 eV", "whole_molecule": {"shortest_distances_Å": {"its O to the face's Cu": 2.03}, "bader_charge_of_the_bound_molecule_e": -0.06, "binding_energy_eV": {"r²SCAN+rVV10": -1.35, "rev-vdW-DF2": -1.03, "optB88-vdW": -1.18, "spread": "0.32 eV (24%)"}, "vibrations": "calculated", "desorption": {"log10_prefactor_per_second_at_250_C": 18.6, "log10_rate_constant_per_second": {"r²SCAN+rVV10": [3.2, 6.1, 8.1], "rev-vdW-DF2": [7.0, 9.2, 10.7], "optB88-vdW": [5.2, 7.8, 9.5], "spread": [3.8, 3.1, 2.6]}}}, "fastest_reaction_by_r²SCAN+rVV10_at_250_C": {"equation": "BuPO₃H₂ → O₂P(OH)Bu* + H*, by O–H scission", "doubts": ["Some of these results are doubtful; see the notes after them."], "sort": "scission of its O–H bond", "lengths_at_its_top_Å": {"O–H, parting": 1.41}, "bader_charge_of_the_gas's_atoms_at_its_end_e": -0.98, "vibrations": "calculated", "log10_prefactor_per_second_at_250_C": 13.1, "notes_on_the_results": {"doubts": ["By r²SCAN+rVV10 at 250 °C its H could return within a second, so its rate holds only if that H is carried off.", "Its reaction energy is that of a lower form of the product, to which no way was calculated."]}}, "other_reactions": [{"equation": "BuPO₃H₂ → C₄H₁₀O₃P* + H*, by C–H scission", "doubts": ["Some of these results are doubtful; see the notes after them."], "notes_on_the_results": {"doubts": ["Its reaction energy is that of a lower form of the product, to which no way was calculated."]}}]}, "HfO₂": {"cell": "1.19 nm², 105 atoms before the gas, 1×1 k-points and 540 eV", "whole_molecule": {"shortest_distances_Å": {"its O to the face's Hf": 2.17, "its H to the face's O": 1.44}, "its_most_stretched_bond": "O–H, by 10%", "bader_charge_of_the_bound_molecule_e": -0.06, "binding_energy_eV": {"r²SCAN+rVV10": -2.2, "rev-vdW-DF2": -1.91, "optB88-vdW": -2.15, "HSE06-D3(BJ)": -2.32, "ωB97M-V": -2.15, "spread": "0.41 eV (19%)"}, "vibrations": "calculated", "desorption": {"log10_prefactor_per_second_at_250_C": 20.8, "log10_rate_constant_per_second": {"r²SCAN+rVV10": [-5.4, -0.3, 3.0], "rev-vdW-DF2": [-1.9, 2.5, 5.4], "optB88-vdW": [-4.8, 0.1, 3.4], "HSE06-D3(BJ)": [-6.8, -1.5, 2.1], "ωB97M-V": [-4.7, 0.2, 3.5], "spread": [4.9, 4.0, 3.3]}}}, "fastest_reaction_by_r²SCAN+rVV10_at_250_C": {"equation": "OH* + BuPO₃H₂ → O₂P(OH)Bu* + H₂O", "doubts": ["Some of these results are doubtful; see the notes after them."], "sort": "condensation of its O–H with the face's O–H group", "lengths_at_its_top_Å": {"O–H, parting": 1.61, "H–O, forming": 0.99, "Hf–O, forming": 2.83}, "vibrations": "calculated and estimated", "log10_prefactor_per_second_at_250_C": 12.7, "notes_on_the_results": {"doubts": ["Another proposed path, which might be lower, came to nothing in DFT.", "One of its bonds parts where no saddle was located, so its saddle is that of another stage."]}}, "other_reactions": [{"equation": "BuPO₃H₂ → PC₄H₁₀O₃* + H*", "notes_on_the_results": {"doubts": ["No barrier was found."]}}, {"equation": "BuPO₃H₂ → O₂P(OH)Bu* + H*, by O–H scission", "doubts": ["Some of these results are doubtful; see the notes after them."], "notes_on_the_results": {"doubts": ["At 250 °C its product mostly falls back.", "Another proposed path, which might be lower, came to nothing in DFT."]}}]}}, "inhibitor_layers": {"Cu(111)": {"form": "a layer of PC₄H₁₀O₃ from BuPO₃H₂, held by O–Cu bonds (BuPO₃H₂ → PC₄H₁₀O₃* + ½ H₂)", "molecules_in_the_cell": 8, "molecules_per_nm2": 5.4, "height_Å": 8.6, "bonds_to_the_face": {"O–Cu": {"for_each_molecule": 2.2, "mean_Å": 2.08}}, "share_of_the_face_hidden_from_above": 1.0, "widest_opening_from_above_Å": 0.0, "widest_opening_with_one_missing_Å": 1.6, "energy_of_adding_the_first_eV": {"r²SCAN+rVV10": -1.5, "rev-vdW-DF2": -1.01, "optB88-vdW": -1.19, "spread": "0.49 eV (33%)"}, "loss_by_heat": {"equation": "C₄H₁₀O₃P* → C₄H₁₀O₂P* + O*", "doubts": ["An acid's layer on a metal may also decompose by C–H scission, which wasn't searched, and so may go far sooner than this.", "Some of these results are doubtful; see the notes after them."], "reaction_energy_eV": {"r²SCAN+rVV10": 2.04, "rev-vdW-DF2": 2.04, "optB88-vdW": 2.11, "spread": "0.07 eV (3%)"}, "vibrations": "calculated and estimated", "notes_on_the_results": {"doubts": ["By r²SCAN+rVV10 at 250 °C its product mostly falls back, so its rate of crossing is an upper limit on its decomposing by this path.", "In C₄H₁₀O₃P* → C₄H₁₀O₂P* + O* nothing was followed to the gas. Its products lie where the path ended, which may be far above their lowest places. So the molecule may decompose nearly as fast as it crosses that top.", "At the top of C₄H₁₀O₃P* → C₄H₉* + HO₃P* one of the face's Cu atoms is pulled 2.8 Å out of it. The top's energy includes that, so it isn't the reaction's on a flat face."]}}, "loss_by_H₂O": {"equation": "C₄H₁₀O₃P* + H₂O → BuPO₃H₂ + OH*", "doubts": ["Some of these results are doubtful; see the notes after them."], "note": "In r²SCAN+rVV10 its top is crossed far faster than this, and the rate is set by the escape of what leaves.", "reaction_energy_with_the_by_product_adsorbed_eV": {"r²SCAN+rVV10": 0.1, "rev-vdW-DF2": 0.28, "optB88-vdW": 0.27, "spread": "0.18 eV (180%)"}, "reaction_energy_with_the_by_product_in_the_gas_eV": {"r²SCAN+rVV10": 1.71, "rev-vdW-DF2": 1.5, "optB88-vdW": 1.9, "spread": "0.40 eV (23%)"}, "vibrations": "calculated", "notes_on_the_results": {"doubts": ["This is of H₂O's binding. The face has rearranged under the bound molecule, in that 2 of its Cu–O bonds parted. The binding includes that, and no barrier to it was searched for.", "The layer is crowded, in that its weakest molecule gains 0.6 eV less than a lone one in r²SCAN+rVV10. Any one molecule's loss can relieve that, so a fast loss may only thin the layer."]}}}, "HfO₂": {"form": "a layer of PC₄H₁₀O₃ from BuPO₃H₂, held by O–Hf bonds, in place of some of the face's OH (BuPO₃H₂ + OH* → PC₄H₁₀O₃* + H₂O)", "doubts": ["Some of these results are doubtful; see the notes after them."], "molecules_in_the_cell": 4, "molecules_per_nm2": 3.3, "height_Å": 5.4, "bonds_to_the_face": {"O–Hf": {"for_each_molecule": 2.0, "mean_Å": 2.19}}, "hydrogen_bonds": {"the face's O–H to its O": {"for_each_molecule": 0.5, "mean_Å": 2.08}, "its O–H to the face's O": {"for_each_molecule": 0.5, "mean_Å": 1.73}}, "share_of_the_face_hidden_from_above": 0.93, "widest_opening_from_above_Å": 1.6, "widest_opening_with_one_missing_Å": 3.3, "face's_protons_left_in_the_cell": {"O–H": 4}, "energy_of_adding_the_first_eV": {"r²SCAN+rVV10": -2.15, "rev-vdW-DF2": -1.81, "optB88-vdW": -2.03, "HSE06-D3(BJ)": -2.25, "ωB97M-V": -2.28, "spread": "0.47 eV (22%)"}, "loss_by_heat": {"equation": "C₄H₁₀O₃P* + H* → BuPO₃H₂", "doubts": ["Some of these results are doubtful; see the notes after them."], "note": "In r²SCAN+rVV10 its top is crossed far faster than this, and the rate is set by the escape of what leaves.", "reaction_energy_with_the_by_product_in_the_gas_eV": {"r²SCAN+rVV10": 4.0, "rev-vdW-DF2": 3.52, "optB88-vdW": 3.91, "HSE06-D3(BJ)": 4.0, "ωB97M-V": 4.18, "spread": "0.66 eV (16%)"}, "vibrations": "calculated and estimated", "notes_on_the_results": {"doubts": ["Its top has no imaginary vibration among the atoms that were moved, so it's very flat, or needs more of the face to move.", "The layer is crowded, in that its weakest molecule gains up to 0.8 eV less than a lone one in r²SCAN+rVV10. Any one molecule's loss can relieve that, so a fast loss may only thin the layer."]}}, "loss_by_H₂O": {"equation": "C₄H₁₀O₃P* + H₂O → BuPO₃H₂ + OH*", "doubts": ["Some of these results are doubtful; see the notes after them."], "note": "In r²SCAN+rVV10 its top is crossed far faster than this, and the rate is set by the escape of what leaves.", "reaction_energy_with_the_by_product_adsorbed_eV": {"rev-vdW-DF2": 0.0, "optB88-vdW": -0.08, "HSE06-D3(BJ)": 0.04, "ωB97M-V": -0.06}, "reaction_energy_with_the_by_product_in_the_gas_eV": {"r²SCAN+rVV10": 2.16, "rev-vdW-DF2": 1.96, "optB88-vdW": 2.25, "HSE06-D3(BJ)": 2.34, "ωB97M-V": 2.32, "spread": "0.38 eV (18%)"}, "vibrations": "calculated", "notes_on_the_results": {"doubts": ["Its saddle is very loose, or another motion's.", "This is of H₂O's binding. The face has rearranged under the bound molecule, in that 1 of its Hf–O bonds parted. The binding includes that, and no barrier to it was searched for.", "The layer is crowded, in that its weakest molecule gains up to 0.8 eV less than a lone one in r²SCAN+rVV10. Any one molecule's loss can relieve that, so a fast loss may only thin the layer."]}}, "notes_on_the_results": {"doubts": ["A proton moved as the first molecule relaxed, so that its energy is that of PC₄H₉O₃, and not quite its equation's.", "Its first molecule's energy is -2.15 eV in r²SCAN+rVV10, where the separate calculation of its reactions on the clean face gave -1.65, at another site or in another pose or cell."]}}}, "precursor_on_a_full_layer": {"Cu(111)": {"cell": "1.48 nm², with 252 atoms in the slab and its layer, 2×2 k-points and a cutoff of 540 eV", "not_searched": ["The clean face's reaction HfCp₂Me₂ → C₁₂H₁₅Hf* + H*, by C–H scission wasn't searched here.", "The clean face's reaction HfCp₂Me₂ → Hf(C₅H₅)Me₂* + C₅H₅* wasn't searched here."], "whole_molecule": {"shortest_distances_Å": {"its H to an inhibitor's H": 2.26}, "height_of_its_Hf_above_the_undisturbed_layer's_highest_heavy_atom_Å": 3.9, "bader_charge_of_the_bound_molecule_e": 0.01, "binding_energy_eV": {"r²SCAN+rVV10": -0.46, "rev-vdW-DF2": -0.4, "optB88-vdW": -0.63, "spread": "0.23 eV (50%)"}, "vibrations": "estimated", "desorption": {"log10_rate_constant_per_second": {"r²SCAN+rVV10": ["at once", "at once", "at once"], "rev-vdW-DF2": ["at once", "at once", "at once"], "optB88-vdW": [11.6, 12.8, "at once"]}}}}, "HfO₂": {"cell": "1.19 nm², with 169 atoms in the slab and its layer, 1×1 k-points and a cutoff of 540 eV", "not_searched": ["The clean face's reaction HfCp₂Me₂ → Hf(C₅H₅)₂Me* + Me* wasn't searched here."], "whole_molecule": {"shortest_distances_Å": {"its H to an inhibitor's O": 2.4}, "height_of_its_Hf_above_the_undisturbed_layer's_highest_heavy_atom_Å": 2.2, "bader_charge_of_the_bound_molecule_e": 0.01, "binding_energy_eV": {"r²SCAN+rVV10": -0.74, "rev-vdW-DF2": -0.7, "optB88-vdW": -1.01, "HSE06-D3(BJ)": -0.82, "ωB97M-V": -0.87, "spread": "0.31 eV (42%)"}, "vibrations": "estimated", "desorption": {"log10_prefactor_per_second_at_250_C": 17.8, "log10_rate_constant_per_second": {"r²SCAN+rVV10": [10.3, 11.8, 12.7], "rev-vdW-DF2": [10.8, 12.2, 13.1], "optB88-vdW": [7.1, 9.1, 10.5], "HSE06-D3(BJ)": [9.4, 11.0, 12.1], "ωB97M-V": [8.7, 10.5, 11.7], "spread": [3.7, 3.1, 2.6]}}}, "other_reactions": [{"equation": "O–H* + HfCp₂Me₂ → O–Hf(C₅H₅)₂Me* + CH₄", "doubts": ["Some of these results are doubtful; see the notes after them."], "r²SCAN+rVV10": {"reaction_energy_with_the_by_product_in_the_gas_eV": -0.1}, "notes_on_the_results": {"doubts": ["Its saddle wasn't followed down to the reactants and the products.", "Other bonds changed too, or an inhibitor was pushed up, and the energies include that."]}}]}}, "precursor_on_a_layer_with_one_molecule_missing": {"Cu(111)": {"cell": "1.48 nm², with 234 atoms in the slab and its layer, 2×2 k-points and a cutoff of 540 eV", "not_searched": ["The clean face's reaction HfCp₂Me₂ → C₁₂H₁₅Hf* + H*, by C–H scission wasn't searched here.", "The clean face's reaction HfCp₂Me₂ → Hf(C₅H₅)Me₂* + C₅H₅* wasn't searched here.", "The products of scission of its Hf–Me bond didn't keep their bonds as DFT relaxed them."], "whole_molecule": {"shortest_distances_Å": {"its H to an inhibitor's H": 2.27}, "height_of_its_Hf_above_the_undisturbed_layer's_highest_heavy_atom_Å": 3.5, "bader_charge_of_the_bound_molecule_e": 0.0, "binding_energy_eV": {"r²SCAN+rVV10": -0.53, "rev-vdW-DF2": -0.44, "optB88-vdW": -0.67, "spread": "0.23 eV (43%)"}, "vibrations": "estimated", "desorption": {"log10_rate_constant_per_second": {"r²SCAN+rVV10": [12.9, "at once", "at once"], "rev-vdW-DF2": ["at once", "at once", "at once"], "optB88-vdW": [11.1, 12.4, "at once"]}}}, "notes_on_the_results": {"doubts": ["The search met a form of the layer that lies 0.76 eV below the one that it was given, and its energies count from that."]}}, "HfO₂": {"cell": "1.19 nm², with 153 atoms in the slab and its layer, 1×1 k-points and a cutoff of 540 eV", "not_searched": ["The clean face's reaction HfCp₂Me₂ → Hf(C₅H₅)₂Me* + Me* wasn't searched here."], "whole_molecule": {"shortest_distances_Å": {"its H to an inhibitor's O": 2.4}, "height_of_its_Hf_above_the_undisturbed_layer's_highest_heavy_atom_Å": 0.0, "bader_charge_of_the_bound_molecule_e": 0.01, "binding_energy_eV": {"r²SCAN+rVV10": -0.99, "rev-vdW-DF2": -0.91, "optB88-vdW": -1.19, "HSE06-D3(BJ)": -1.09, "ωB97M-V": -1.06, "spread": "0.28 eV (28%)"}, "vibrations": "estimated", "desorption": {"log10_prefactor_per_second_at_250_C": 17.8, "log10_rate_constant_per_second": {"r²SCAN+rVV10": [6.0, 8.3, 9.8], "rev-vdW-DF2": [7.0, 9.1, 10.5], "optB88-vdW": [3.6, 6.3, 8.2], "HSE06-D3(BJ)": [4.9, 7.4, 9.0], "ωB97M-V": [5.2, 7.6, 9.2], "spread": [3.4, 2.8, 2.3]}}}, "other_reactions": [{"equation": "O–H* + HfCp₂Me₂ → O–Hf(C₅H₅)₂Me* + CH₄", "doubts": ["Some of these results are doubtful; see the notes after them."], "r²SCAN+rVV10": {"reaction_energy_with_the_by_product_in_the_gas_eV": -1.6}, "notes_on_the_results": {"doubts": ["Its saddle wasn't followed down to the reactants and the products.", "Its product is a neutral HfC₁₁H₁₄O with no bond to the face or the layer, which could desorb. That wasn't calculated, so its rate isn't that of anything's staying, and leaves out any escape before that product falls back.", "The search drew one of the face's own O atoms 2.3 Å up in the products, and the energies include that. No barrier to that was calculated.", "Other bonds changed too, or an inhibitor was pushed up, and the energies include that."]}}]}}, "comparison": {"about": "These are calculated steps on ideal slabs, and no forecast of whether or where a film grows, even where the methods agree. A rule that we built on such steps called 22 of 50 published cases of selective deposition rightly (44%), where always saying “no selectivity” gets 25. What follows comes from the same states as the rates above. The precursor's uptake is how often an empty site gains it for at least a second. Where the bound molecule stays that long, every collision is assumed to count, less any that a calculated saddle before that state turns back. Otherwise it's the collisions times the chance of its likeliest reaction that leaves its central atom there. It has a range where a product can fall back or carry that atom off, or where the whole molecule, if it ignored its neighbours, would fill most sites but leaves within a second, as the further step that uses that state up takes a second or no time. Where r²SCAN+rVV10 has a by-product leave within that second, its calculated exit is the further step, and gives no range. By our own criterion the inhibitor stays where a lone molecule takes the layer's form within 100 s at 100 Pa, and then can't return to the gas within a second. A form that loses an H to a metal, or an acidic one to a bare metallic nitride's N or a metal's adsorbed O (whose hop to the metal is assumed), stays instead unless it's over 0.2 eV uphill in free energy, with that H adsorbed or gone as H₂ at 0.1 Pa, and always where we lack the H's energy. The layer is then taken to be complete, unless heat removes one of its molecules, or takes one over the top of a scission on a metal (other than a β hydrogen's), within a second, which may only thin it, and the precursor then has no rate. Nor has it where a form that wouldn't last crosses such a top, or loses one of two fragments other than H, sooner than it returns to the gas. Otherwise, where no form stays the surface is taken to be clean, though a few molecules may still break there, and where only another form does, whose layer wasn't calculated, the precursor has no rate. A layer is full by our own cut-off on what a further molecule gains, and a missing molecule's site is as it was before the inhibitor came. Further bonds, cross-links and reactions of a molecule's leftover ligands are left out, and only a few sorts of loss were searched. A form that has given off a by-product is assumed not to return, though on a hydroxylated oxide it might, by taking a neighbouring OH's proton.", "the_inhibitor's_fate": {"Cu(111)": {"note": "These leave out a possible way of decomposing, which wasn't searched.", "r²SCAN+rVV10": ["stays", "stays", "stays"], "rev-vdW-DF2": ["stays but may not fill its layer", "stays but may not fill its layer", "stays but may not fill its layer"], "optB88-vdW": ["stays", "stays", "stays but may not fill its layer"]}, "HfO₂": {"r²SCAN+rVV10": ["stays", "stays", "stays"], "rev-vdW-DF2": ["stays", "stays", "stays"], "optB88-vdW": ["stays", "stays", "stays"], "HSE06-D3(BJ)": ["stays", "stays", "stays"], "ωB97M-V": ["stays", "stays", "stays"]}}, "log10_of_the_precursor's_uptake_on_Cu(111)_over_that_on_HfO₂": {"without the inhibitor": {"r²SCAN+rVV10": ["-4.5 to -0.5", "-3.2 to -0.3", "-2.4 to -0.1"], "rev-vdW-DF2": ["-6.7 to -3.0", "-5.1 to -2.3", "-3.9 to -1.8"], "optB88-vdW": ["-9.4 to -4.0", "-6.0 to -3.1", "-4.7 to -2.5"], "spread": [4.9, 2.8, 2.4]}}, "at_250_C": {"the inhibitor": "By r²SCAN+rVV10, on Cu(111) the inhibitor stays, and on HfO₂ it stays. On Cu(111) the layer's form lasts only if the H that it loses is carried off. On Cu(111) the layer may decompose far sooner than calculated, by a scission that wasn't searched. On HfO₂ one more molecule would still lower the free energy, by up to 0.8 eV, so a real layer may be denser, and may block better. The film's own surface is like HfO₂, so in this model further doses of the inhibitor would fare on the film as they do there.", "without the inhibitor": "By r²SCAN+rVV10, on Cu(111) the precursor is taken up by reacting (HfCp₂Me₂ → C₁₂H₁₅Hf* + H*, by C–H scission), at about 10^-2 s⁻¹, or at very roughly 10^1 s⁻¹ if the product of another path (HfCp₂Me₂ → Hf(C₅H₅)₂Me* + Me*), which can fall back, is used up at once. On Cu(111) that holds only if the H that it loses doesn't return, which is unlikely unless it reacts further, as the step is uphill in free energy even with that H gone as H₂. On HfO₂ the precursor is taken up by reacting (O–H* + HfCp₂Me₂ → O–Hf(C₅H₅)₂Me* + CH₄), at about 10^1 s⁻¹. Its calculated uptake is left undecided between the two by r²SCAN+rVV10, but at least tenfold faster on HfO₂ by rev-vdW-DF2 and optB88-vdW."}}, "run_times": {"about": "Measured hours of all the calculations that this pair draws on, most of which other records share. A card is a GPU.", "programs": ["dft", "dft", "PET-MAD-S 1.6.0", "dft-python", "simple-dftd3 1.7"], "r²SCAN+rVV10": {"core_hours": 3341.72, "card_hours": 0.21}, "rev-vdW-DF2": {"core_hours": 407.01}, "optB88-vdW": {"core_hours": 386.89}, "HSE06-D3(BJ)": {"core_hours": 61.38, "card_hours": 0.29}, "ωB97M-V": {"core_hours": 367.04, "card_hours": 0.7}, "searches, and other runs": {"core_hours": 1814.76, "card_hours": 0.41}}}